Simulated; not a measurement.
{"formula": "Ca2AgGa3Al4", "space_group": "P-4m2", "property": "electric field gradients and quadrupole couplings", "method": {"name": "r²SCAN", "program": "dft", "known_error": "In our tests on 74 crystals, 83 quadrupole couplings of various elements lay typically 10% from the measured ones, and within 25% four times in five, though small ones can be far off."}, "notes": ["The gradients are for atoms at rest. Vzz is the tensor's principal value of largest size. A coupling is the size of eQVzz/h, for the isotope's tabulated quadrupole moment Q (Stone, IAEA, INDC(NDS)-0833, 2021). A site's number counts its element's sites in the structure's order."], "caution": "Some of these results are doubtful; see the notes after them.", "values": {"sites": {"Ca": {"Vzz_1e21_V_per_m2": -0.83, "asymmetry": 0.95, "isotope": "43Ca", "quadrupole_coupling_size_MHz": 0.821, "highest_NQR_line_MHz": 0.159}, "Ag": {"Vzz_1e21_V_per_m2": -6.26, "asymmetry": 0.0}, "Ga1": {"Vzz_1e21_V_per_m2": -4.59, "asymmetry": 0.0, "isotope": "69Ga", "quadrupole_coupling_size_MHz": 19.0, "highest_NQR_line_MHz": 9.49}, "Ga2": {"Vzz_1e21_V_per_m2": -2.97, "asymmetry": 0.12, "isotope": "69Ga", "quadrupole_coupling_size_MHz": 12.3, "highest_NQR_line_MHz": 6.15}, "Al1": {"Vzz_1e21_V_per_m2": -1.18, "asymmetry": 0.0, "Vzz_axis": "along c", "isotope": "27Al", "quadrupole_coupling_size_MHz": 4.19, "highest_NQR_line_MHz": 1.26}, "Al2": {"Vzz_1e21_V_per_m2": -1.39, "asymmetry": 0.0, "Vzz_axis": "along c", "isotope": "27Al", "quadrupole_coupling_size_MHz": 4.93, "highest_NQR_line_MHz": 1.48}, "Al3": {"Vzz_1e21_V_per_m2": 0.53, "asymmetry": 0.67, "Vzz_axis": "at right angles to c", "isotope": "27Al", "quadrupole_coupling_size_MHz": 1.89, "highest_NQR_line_MHz": 0.529}}}, "structure": {"cell": {"a": 4.242, "c": 11.092}, "sites": [["Ca", "2g", 0, 0.5, 0.2474], ["Ag", "1a", 0, 0, 0], ["Ga", "1b", 0.5, 0.5, 0], ["Ga", "2g", 0, 0.5, 0.6394], ["Al", "1c", 0.5, 0.5, 0.5], ["Al", "1d", 0, 0, 0.5], ["Al", "2g", 0, 0.5, 0.865]], "relaxed_in": "r²SCAN", "starting_structure": "a calculated one from the Alexandria database"}, "ground_state": {"method": "r²SCAN", "program": "dft", "energy_above_hull_meV_per_atom": 24, "magnetic_order": "none"}, "notes_on_the_results": {"notes": ["At Al3, a coarser mesh of k-points changes the gradient by 5%.", "By Löwdin's projections, Al1's p orbital along the axis of Vzz holds 0.75 electrons, and the two across it 0.64 each on average; Al2's p orbital along the axis of Vzz holds 0.76 electrons, and the two across it 0.63 each on average; Al3's p orbital along the axis of Vzz holds 0.74 electrons, and the two across it 0.83 each on average. These counts move charge from anions to cations, so they compare only between sites with like neighbours, and to about 0.03 electron. In our tests an imbalance of under 0.2 electron followed the gradient poorly.", "At Ca, Ag, Ga1 and Ga2, a coarser mesh of k-points may change the gradient by up to a quarter, or by 0.04 × 10²¹ V/m² where it is small.", "Where the asymmetry is near 1, Vzz's sign and axis say little."]}, "run_times": {"this_property": ["r²SCAN single point with electric field gradients, 2 runs (10 atoms): 13 s (968 k-points) and 19 s (1,960 k-points) on 16 vCPUs (AMD EPYC).", "r²SCAN single point (10 atoms, 432 k-points): 31 s on 4 vCPUs (AMD EPYC).", "Together these used 11 vCPU-minutes."]}}